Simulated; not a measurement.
{"formula": "Ba8RhPt2Au", "space_group": "P2/m", "property": "Bader charges", "method": {"name": "r²SCAN, with Bader's analysis of the density", "program": "our DFT code", "known_error": "In our tests on over 100 crystals, our DFT code's and VASP's mean charges of an element differed by 0.01 e in the median, and by about 0.3 e at most, in perchlorates, where our DFT code's match a calculation with all the electrons."}, "notes": ["A Bader charge is not an oxidation state: in a salt it's usually smaller, and in an alloy it also counts how the atoms share the space.", "Our own script averages the atoms' charges, and gives any maximum of the density on a bond between two like atoms of a non-metal or metalloid to those atoms.", "Electrons between the atoms, as in an electride, count as an atom's unless the density has a maximum there.", "The values leave out spin–orbit coupling."], "structure": {"cell": {"a": 7.524, "b": 9.318, "c": 7.563, "beta": 90.47}, "sites": [["Ba", "2m", 0.2845, 0, 0.698], ["Ba", "2n", 0.3012, 0.5, 0.6819], ["Ba", "4o", 0.2107, 0.2362, 0.1935], ["Rh", "1a", 0, 0, 0], ["Pt", "2l", 0.5, 0.2461, 0.5], ["Au", "1b", 0, 0.5, 0]], "relaxed_in": "r²SCAN", "starting_structure": "a calculated one from the Alexandria database"}, "values": {"mean_charges_e": {"Ba": 0.92, "Rh": -1.99, "Pt": -1.88, "Au": -1.61}, "mean_basin_volumes_Å3": {"Ba": 41.7, "Rh": 47.8, "Pt": 48.3, "Au": 52.1}}, "ground_state": {"method": "r²SCAN", "program": "our DFT code", "energy_above_hull_meV_per_atom": 1, "magnetic_order": "none"}, "run_times": {"this_property": ["Our DFT code, r²SCAN single point with Bader charges (12 atoms, 160 k-points): 23 s on 16 vCPUs (AMD EPYC)."]}}